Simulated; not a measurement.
{"formula": "Cs2CdZnF6", "space_group": "Fm-3m", "property": "orbital make-up of the electronic states", "method": {"name": "r²SCAN, with Löwdin's projections of the states", "program": "our DFT code", "known_error": "In our tests on 61 crystals, our DFT code and VASP agreed within 0.05 eV on a centre and 1 point on a share nine times in ten, but another choice of orbitals often changes a share by 10 to 60% of itself, and typically moves a centre by 0.1 eV, or by 0.3 for an early metal's d and 0.7 for a metal's p."}, "notes": ["Our DFT code projects the states on free atoms' orbitals, made orthogonal by Löwdin's method, and our own script averages over energy, so counts and shares are approximate.", "A shell's centre is the mean energy of the middle 80% of its filled states, over all its element's atoms, and its marks are the means around their 10% and 90% points. Its count includes its share of the bonds, so a formally empty shell has one too.", "What a shell has below the lowest energy that is counted, as in the 2s bands of N, O and F, is left out, so its count can be short.", "In our tests against measurement (in arXiv:1505.05245 and arXiv:2007.11150), r²SCAN put the d states of Zn and Cd 1.6 to 3.2 eV too high.", "Energies are from the valence-band top, and states are counted down to −12 eV, or −17 for Cs 5p, Cd 4d and Zn 3d. A shell may have gaps between its marks, so its centre is a mean and needn't be a level. Weight in a distant band can pull a mark far out, and the centre too.", "The shares of the highest filled and the lowest empty state are means over any states that are degenerate with them. Those within 0.3 eV can differ, since a flatter band nearby can outweigh that state.", "The empty d shell of Cs isn't projected on, so the other atoms' shares take in part of that weight.", "These states are calculated without spin–orbit coupling, which would split Cs 5p.", "The remaining notes are on the crystal's structure and ground state.", "The gap of a halide in r²SCAN is typically 25 to 35% too narrow, by our tests."], "caution": "Some of these results are doubtful; see the notes after them.", "values": {"filled_shells": {"Cs 5p": {"electrons_per_atom": 5.9, "centre_eV": -4.85, "lower_mark_eV": -5.5, "upper_mark_eV": -2.7}, "Cd 4d": {"electrons_per_atom": 10.0, "centre_eV": -5.63, "lower_mark_eV": -6.1, "upper_mark_eV": -3.5}, "Zn 3d": {"electrons_per_atom": 10.0, "centre_eV": -3.04, "lower_mark_eV": -4.2, "upper_mark_eV": -0.9}, "F 2p": {"electrons_per_atom": 5.8, "centre_eV": -1.88, "lower_mark_eV": -4.5, "upper_mark_eV": -1.0}}, "shares_within_0.3_eV_of_the_valence_band_top_percent": {"F 2p": 67, "Zn 3d": 25, "Cd 4d": 8, "the rest": 1}, "shares_within_0.3_eV_of_the_conduction_band_bottom_percent": {"F 2p": 3, "the rest": 97}, "shares_of_the_highest_filled_state_percent": {"F 2p": 68, "Zn 3d": 24, "Cd 4d": 8, "the rest": 1}, "shares_of_the_lowest_empty_state_percent": {"the rest": 100}}, "structure": {"cell": {"a": 8.674}, "sites": [["Cs", "8c", 0.25, 0.25, 0.25], ["Cd", "4a", 0, 0, 0], ["Zn", "4b", 0.5, 0.5, 0.5], ["F", "24e", 0.2613, 0, 0]], "relaxed_in": "r²SCAN", "starting_structure": "a calculated one from the Alexandria database"}, "ground_state": {"method": "r²SCAN", "program": "our DFT code", "energy_above_hull_meV_per_atom": 7, "magnetic_order": "none"}, "notes_on_the_results": {"notes": ["The highest energy at which Cs 5p holds most of the states is −4.54 eV, with no empty range between that and the next filled states.", "The rest of the states lies in shells that aren't named, such as most elements' outer s, or in no orbital, as between the atoms. At the conduction-band bottom it is so large that the named shells are a poor description. Most metals' empty p shells aren't projected on, so their neighbours' counts and shares take in part of that weight."]}, "run_times": {"this_property": ["Our DFT code, r²SCAN single point with density of states (10 atoms, 5×5×5 k-mesh, 11×11×11 k-mesh for the density of states): 13 s on 16 vCPUs (Intel Xeon)."]}}